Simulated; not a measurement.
{"formula": "Tl4Pm3YS8", "space_group": "R-3m", "property": "relaxed structure and formation energy", "method": {"name": "r²SCAN+rVV10", "program": "our DFT code"}, "notes": ["A learned potential took the relaxation's first steps, and DFT finished it. No distortion of lower symmetry was looked for, except any that an order of spins or orbitals brings, so the crystal may be unstable against one.", "The values with spin–orbit coupling rest on a further run, with no atom moved. All the others leave it out. In our tests on six compounds, our DFT code and VASP differed by 0.01 eV per atom on average in the coupling's effect on the formation energy.", "The hull is built from a list of measured and predicted phases of these elements, in the same method. Most of those were relaxed by a learned potential and then loosely by DFT, which in a few left the potential's cell as it was.", "The density takes Pm's mass number as 145.", "A label such as Tl1 counts that element's sites, in the structure's order.", "Our list of phases has no other structure of this formula, so none was compared.", "Pm is calculated as trivalent, with its 4f electrons held in the core, so their moment and levels are left out. Its PAW file is pslibrary's, regenerated with an added f projector that was set by agreement with VASP.", "Holding 4f in the core leaves false steps in formation energy from one lanthanide to the next. The energy above the hull mostly cancels these steps. A frozen 4f shell overstates the lanthanides' contraction. In our r²SCAN tests against measured cells, insulators' volumes were typically 2% too large with Pr or Nd and 1 to 2% too small with Dy to Tm, against 0.5% too large with Y, La or Lu.", "Promethium has no stable isotope, so this crystal is radioactive.", "The gap in r²SCAN+rVV10 is typically 20 to 30% too narrow, by our tests.", "Its values with spin–orbit coupling are our DFT code's without it, plus the changes that VASP finds in r²SCAN, since our DFT code can't add it with our PAW files that hold 4f electrons in the core."], "caution": "Some of these results are doubtful; see the notes after them.", "structure": {"cell": {"a": 8.165, "c": 22.326}, "sites": [["Tl", "3a", 0, 0, 0], ["Tl", "9e", 0.5, 0, 0], ["Pm", "9d", 0.5, 0, 0.5], ["Y", "3b", 0, 0, 0.5], ["S", "6c", 0, 0, 0.2356], ["S", "18h", 0.1636, 0.8364, 0.5679]], "relaxed_in": "r²SCAN+rVV10", "before_relaxation": {"source": "a calculated one from the Alexandria database", "space_group": "R-3m", "cell": {"a": 8.243, "c": 22.516}, "sites": [["Tl", "3a", 0, 0, 0], ["Tl", "9e", 0.5, 0, 0], ["Pm", "9d", 0.5, 0, 0.5], ["Y", "3b", 0, 0, 0.5], ["S", "6c", 0, 0, 0.2346], ["S", "18h", 0.1638, 0.8362, 0.5671]]}}, "values": {"formation_energy_eV_per_atom": -1.703, "energy_above_hull_meV_per_atom": 2, "band_gap_eV": 1.71, "density_g_per_cm3": 6.17, "volume_Å3_per_atom": 26.86, "magnetic_order_without_4f_moments": "none", "formation_energy_with_spin_orbit_eV_per_atom": -1.669, "band_gap_with_spin_orbit_eV": 1.7, "dimensions_of_bonding": 3, "is_polar": false, "nearest_neighbours_Å": {"Y–S": 2.77, "Pm–S": 2.81, "Tl–S": 3.21}, "neighbours": {"Tl1": "6 S at 3.26 Å [TlS₆ octahedron, angles 79 to 101°]", "Tl2": "6 S at 3.21 Å [TlS₆ octahedron, angles 77 to 103°]", "Pm": "6 S (2 at 2.81 and 4 at 2.82 Å) [PmS₆ octahedron, angles 85 to 95°]", "Y": "6 S at 2.77 Å [YS₆ octahedron]", "S1": "3 Pm at 2.81 Å and 3 Tl at 3.21 Å", "S2": "1 Y at 2.77 Å, 2 Pm at 2.82 Å and 3 Tl (2 at 3.21 and 1 at 3.26 Å)"}, "lowest_mixture_of_other_formulas": [{"formula": "TlPmS2", "space_group": "R-3m", "share_of_atoms": 0.75, "formation_energy_eV_per_atom": -1.695, "structure_is_by_analogy": true}, {"formula": "TlYS2", "space_group": "R-3m", "share_of_atoms": 0.25, "formation_energy_eV_per_atom": -1.736, "structure_is_from": "the Materials Project"}], "energy_above_that_mixture_meV_per_atom": 2}, "notes_on_the_results": {"notes": ["Through its 6 S, Tl1 shares edges with 6 Tl and 6 Pm, and corners with 6 Y. Through its 6 S, Tl2 shares edges with 6 Tl, 4 Pm and 2 Y, and corners with 6 Pm. Through its 6 S, Pm shares edges with 6 Tl, 4 Pm and 2 Y, and corners with 6 Tl. Through its 6 S, Y shares edges with 6 Tl and 6 Pm, and corners with 6 Tl.", "The formation energy is relative to hcp Tl, double hcp Pm, hcp Y (ferromagnetic in r²SCAN+rVV10, unlike the real metal; the moments lower that metal by about 40 meV per Y atom) and orthorhombic S₈.", "No moments survive from a start with parallel spins.", "Whether the band gap is direct is left open, since the calculated cell is nearly 4 copies of a smaller one, whose bands it folds together.", "In VASP's r²SCAN, the gap with spin–orbit coupling is 1.76 eV, against 1.77 eV without it."], "on_the_method": {"known_error": "On compounds with a large volume per atom in our tests, it missed measured formation enthalpies by 0.06 eV per atom and volumes by 1.7% on average. Its competing phases and elements may have used any of our builds. Put on one zero, their energies agreed within 0.13 meV per atom in nine of ten, but about one magnetic run in fifty ended in another state."}}, "run_times": {"relaxation_and_ground_state": ["The learned potential PET-OMat, first guess at the structure, which DFT may not use (16 atoms): 8 s on 4 vCPUs (Intel Xeon).", "Our DFT code, r²SCAN+rVV10 single point (16 atoms, 25 k-points, spin-polarised): 19 s on 4 vCPUs (Intel Xeon).", "Our DFT code, r²SCAN+rVV10 relaxation, 2 runs (16 atoms): 9 s (25 k-points, 5 steps) and 12 s (108 k-points, 2 steps) on 16 vCPUs (Intel Xeon).", "Our DFT code, r²SCAN+rVV10 single point with band energies (16 atoms, 25 k-points, bands at 36 k-points): 7 s on 16 vCPUs (Intel Xeon).", "Our DFT code, r²SCAN+rVV10 single point with band energies (16 atoms, 25 k-points, bands at 14 k-points): 24 s on 4 vCPUs (Intel Xeon)."]}}